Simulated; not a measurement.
{"material": "Mg(0001) on B-ended NbB₂(0001) (aluminium diboride structure)", "family": "metal films on borides", "design": {"metal": "Mg(0001)", "substrate": "NbB2(0001):B"}, "interface": "Mg(0001) on B-ended NbB₂(0001) (aluminium diboride structure)", "metal_structure": "hcp", "model": "A clean film on a clean face, at 0 K. It is strained to a common cell with at least six of its atoms to a layer, and never to a smaller one or a multiple of that, even where the two lattices match, so it usually meets the face at many different sites. The work of adhesion is the work to part them, or twice the metal's surface energy if that is less. The contact angle follows from it by the Young–Dupré equation.", "method": "r²SCAN+rVV10 with PAW at 450 eV, in the DFT code. The learned potential PET-MAD searched for the face's reconstruction and the film's placing, and DFT relaxed the lowest that it found, with the ceramic's lower half held and the film's outer layers rigid. There is no dipole correction. Each material's crystal and surface energy, and an insulator's band edges, were calculated once beforehand, and aren't among this design's timed runs.", "check_against_measurements": {"summary": "The work of adhesion was compared with published wetting, mostly read at second hand (Samsonov 1973, Passerone 2006 and 2007, and others). Nearly all is of liquid drops, whose works were divided by 0.78, the median ratio of the liquids' measured tensions to the calculated surface energies. On 18 pairs, changes were 1.21 J/m² off, against 1.36 for predicting none. All 18 were calculated to wet fully, though 13 were measured at over 90°, perhaps on oxidised faces. Each value is then twice the metal's surface energy, whatever the substrate. With one disputed pair, Cu on TiB₂, the method is no better than predicting no change. The height is unchecked. Those pairs are all on TiB₂, ZrB₂ and HfB₂, so the other borides are unchecked, as are films of Sb, Bi and compounds.", "properties": {"work of adhesion": {"bar": "missed, with an error in a change of 1.21 J/m² where at most 0.45 was allowed, and 55% of signs right where 80% were needed", "least_change_taken_as_resolved": "1.3 J/m²"}}}, "known_limit": "The work to part is the strained film's, while the metal's surface energy is the unstrained one. The contact angle, the cap on the work of adhesion and any interface energy therefore mix the two, and may be biased where the strain changes the film's area by over 5%, as it does in this cell. The size of that bias wasn't calculated.", "caution": "Some of these results are doubtful; see the notes after them.", "work_of_adhesion_J_per_m2": 1.33, "work_to_part_J_per_m2": 3.15, "work_to_part_before_sides_relax_J_per_m2": 3.43, "work_to_part_by_PET_MAD_J_per_m2": 2.89, "given_back_as_sides_relax_J_per_m2": {"film": 0.23, "ceramic": 0.05}, "contact_angle_degrees": 0, "metal_surface_energy_J_per_m2": 0.66, "ceramic_surface_energy_mean_of_both_faces_J_per_m2": 3.32, "first_layer_above_highest_ceramic_atom_angstrom": 1.73, "first_layer_to_nearest_ceramic_atom": {"Mg–B": {"least_angstrom": 2.44, "mean_angstrom": 2.47, "film_atoms": 7, "film_atoms_near_the_least": 7, "near_means_within_angstrom": 0.35}, "Mg–Nb": {"least_angstrom": 3.43, "mean_angstrom": 3.46, "film_atoms": 7, "film_atoms_near_the_least": 7, "near_means_within_angstrom": 0.35}}, "in_the_top_angstrom_of_a_cell_of_the_bare_face": "2 B", "area_angstrom2": 58.2, "film_principal_strains": [-0.0264, -0.0264], "angle_as_laid_between_film_shortest_in_plane_bond_and_face_shortest_repeat_degrees": 21.8, "k_mesh": [4, 4, 1], "structure_relaxed_by_PET_MAD": {"cell_angstrom": [[-7.749, 2.684, 0.0], [-6.199, -5.369, 0.0], [0.0, 0.0, 28.835]], "elements": ["B", "B", "B", "B", "B", "B", "B", "B", "B", "B", "B", "B", "B", "B", "Nb", "Nb", "Nb", "Nb", "Nb", "Nb", "Nb", "B", "B", "B", "B", "B", "B", "B", "B", "B", "B", "B", "B", "B", "B", "Nb", "Nb", "Nb", "Nb", "Nb", "Nb", "Nb", "B", "B", "B", "B", "B", "B", "B", "B", "B", "B", "B", "B", "B", "B", "Nb", "Nb", "Nb", "Nb", "Nb", "Nb", "Nb", "Mg", "Mg", "Mg", "Mg", "Mg", "Mg", "Mg", "Mg", "Mg", "Mg", "Mg", "Mg", "Mg", "Mg", "Mg", "Mg", "Mg", "Mg", "Mg", "Mg", "Mg", "Mg", "Mg", "Mg", "Mg", "Mg", "Mg", "Mg"], "positions_angstrom": [[-4.644, 0.898, 13.718], [-9.299, -1.79, 13.722], [-7.749, -4.475, 13.725], [-6.205, -1.783, 13.722], [-12.402, -1.788, 13.72], [-3.103, -1.792, 13.717], [-7.752, 0.894, 13.726], [-9.296, -3.58, 13.72], [-7.75, -0.889, 13.72], [-6.203, -3.578, 13.724], [-4.651, -0.89, 13.718], [-10.855, -0.896, 13.717], [-1.549, -0.898, 13.724], [-6.199, 1.794, 13.722], [-10.848, -2.684, 11.984], [-9.299, 0.0, 11.985], [-7.749, -2.684, 11.986], [-6.2, 0.002, 11.985], [-4.651, -2.684, 11.984], [-3.098, 0.0, 11.984], [-6.2, -5.368, 11.986], [-4.65, 0.895, 10.341], [-9.3, -1.789, 10.341], [-7.75, -4.474, 10.34], [-6.2, -1.789, 10.34], [-12.4, -1.789, 10.341], [-3.101, -1.789, 10.341], [-7.75, 0.895, 10.34], [-9.3, -3.579, 10.34], [-7.75, -0.895, 10.34], [-6.201, -3.58, 10.34], [-4.651, -0.895, 10.34], [-10.85, -0.895, 10.34], [-1.551, -0.895, 10.34], [-6.2, 1.79, 10.34], [-10.849, -2.684, 8.665], [-9.299, -0.0, 8.665], [-7.749, -2.684, 8.665], [-6.199, -0.0, 8.665], [-4.65, -2.684, 8.665], [-3.1, -0.0, 8.665], [0.0, 0.0, 8.665], [-4.65, 0.895, 6.991], [-9.3, -1.79, 6.991], [-7.75, -4.474, 6.991], [-6.2, -1.79, 6.991], [-12.399, -1.79, 6.991], [-3.1, -1.79, 6.991], [-7.75, 0.895, 6.991], [-9.298, -3.579, 6.991], [-7.749, -0.894, 6.991], [-6.199, -3.579, 6.991], [-4.649, -0.894, 6.991], [-10.848, -0.894, 6.991], [-1.549, -0.894, 6.991], [-6.199, 1.79, 6.991], [-10.849, -2.684, 5.5], [-9.299, 0.0, 5.5], [-7.749, -2.684, 5.5], [-6.199, 0.0, 5.5], [-4.65, -2.684, 5.5], [-3.1, 0.0, 5.5], [-6.199, -5.369, 5.5], [-20.137, -2.636, 15.401], [-13.944, -2.7, 15.424], [-15.495, 0.01, 15.422], [-18.579, 0.007, 15.412], [-12.45, 0.01, 15.397], [-23.272, -2.721, 15.414], [-17.022, -2.712, 15.393], [-17.486, -2.381, 18.239], [-19.897, -0.515, 18.086], [-14.544, -1.256, 18.086], [-16.99, 0.665, 18.071], [-11.588, -0.109, 18.183], [-20.309, -3.64, 18.151], [-14.977, -4.272, 18.11], [-19.199, -2.159, 20.773], [-13.885, -2.926, 20.773], [-16.32, -1.009, 20.773], [-18.756, 0.908, 20.773], [-13.442, 0.142, 20.773], [-22.077, -3.31, 20.773], [-16.763, -4.077, 20.773], [-17.428, -2.415, 23.335], [-19.863, -0.498, 23.335], [-14.549, -1.265, 23.335], [-16.985, 0.653, 23.335], [-11.671, -0.114, 23.335], [-20.306, -3.566, 23.335], [-14.992, -4.332, 23.335]]}, "structure_relaxed_by_DFT": {"cell_angstrom": [[-7.749, 2.684, 0.0], [-6.199, -5.369, 0.0], [0.0, 0.0, 28.835]], "elements": ["B", "B", "B", "B", "B", "B", "B", "B", "B", "B", "B", "B", "B", "B", "Nb", "Nb", "Nb", "Nb", "Nb", "Nb", "Nb", "B", "B", "B", "B", "B", "B", "B", "B", "B", "B", "B", "B", "B", "B", "Nb", "Nb", "Nb", "Nb", "Nb", "Nb", "Nb", "B", "B", "B", "B", "B", "B", "B", "B", "B", "B", "B", "B", "B", "B", "Nb", "Nb", "Nb", "Nb", "Nb", "Nb", "Nb", "Mg", "Mg", "Mg", "Mg", "Mg", "Mg", "Mg", "Mg", "Mg", "Mg", "Mg", "Mg", "Mg", "Mg", "Mg", "Mg", "Mg", "Mg", "Mg", "Mg", "Mg", "Mg", "Mg", "Mg", "Mg", "Mg", "Mg", "Mg"], "positions_angstrom": [[-4.644, 0.896, 13.689], [-9.296, -1.789, 13.698], [-7.747, -4.475, 13.693], [-6.199, -1.786, 13.691], [-12.398, -1.787, 13.689], [-3.099, -1.791, 13.689], [-7.747, 0.894, 13.693], [-9.295, -3.58, 13.69], [-7.748, -0.891, 13.69], [-6.199, -3.578, 13.695], [-4.648, -0.892, 13.69], [-10.851, -0.894, 13.69], [-1.549, -0.896, 13.694], [-6.197, 1.793, 13.696], [-10.849, -2.685, 11.973], [-9.297, 0.003, 11.972], [-7.748, -2.684, 11.973], [-6.2, -0.004, 11.97], [-4.643, -2.684, 11.969], [-3.102, 0.003, 11.967], [-6.2, -5.367, 11.974], [-4.648, 0.896, 10.326], [-9.298, -1.789, 10.329], [-7.747, -4.472, 10.328], [-6.199, -1.789, 10.327], [-12.398, -1.789, 10.328], [-3.098, -1.789, 10.325], [-7.748, 0.896, 10.328], [-9.3, -3.579, 10.327], [-7.75, -0.895, 10.327], [-6.2, -3.58, 10.329], [-4.65, -0.895, 10.325], [-10.849, -0.896, 10.327], [-1.549, -0.895, 10.327], [-6.2, 1.79, 10.329], [-10.849, -2.684, 8.665], [-9.299, 0.0, 8.665], [-7.749, -2.684, 8.665], [-6.199, 0.0, 8.665], [-4.65, -2.684, 8.665], [-3.1, 0.0, 8.665], [0.0, 0.0, 8.665], [-4.65, 0.895, 6.991], [-9.3, -1.79, 6.991], [-7.75, -4.474, 6.991], [-6.2, -1.79, 6.991], [-12.399, -1.79, 6.991], [-3.1, -1.79, 6.991], [-7.75, 0.895, 6.991], [-9.298, -3.579, 6.991], [-7.749, -0.894, 6.991], [-6.199, -3.579, 6.991], [-4.649, -0.894, 6.991], [-10.848, -0.894, 6.991], [-1.549, -0.894, 6.991], [-6.199, 1.79, 6.991], [-10.849, -2.684, 5.5], [-9.299, 0.0, 5.5], [-7.749, -2.684, 5.5], [-6.199, 0.0, 5.5], [-4.65, -2.684, 5.5], [-3.1, 0.0, 5.5], [-6.199, -5.369, 5.5], [-20.132, -2.634, 15.423], [-13.942, -2.701, 15.452], [-15.491, 0.014, 15.446], [-18.578, 0.008, 15.439], [-12.45, 0.015, 15.416], [-23.27, -2.718, 15.438], [-17.014, -2.711, 15.401], [-17.475, -2.389, 18.229], [-19.895, -0.527, 18.133], [-14.543, -1.258, 18.129], [-16.99, 0.663, 18.113], [-11.602, -0.117, 18.196], [-20.311, -3.637, 18.171], [-14.982, -4.281, 18.146], [-19.198, -2.157, 20.756], [-13.884, -2.924, 20.756], [-16.319, -1.006, 20.756], [-18.755, 0.911, 20.756], [-13.441, 0.144, 20.756], [-22.076, -3.307, 20.756], [-16.762, -4.074, 20.756], [-17.426, -2.412, 23.319], [-19.862, -0.495, 23.319], [-14.548, -1.262, 23.319], [-16.984, 0.655, 23.319], [-11.67, -0.112, 23.319], [-20.305, -3.563, 23.319], [-14.991, -4.33, 23.319]]}, "work_of_adhesion_is_capped": "The calculated work to part is larger than the metal's own work of cohesion, so the work of adhesion is the latter. The work to part is the interface's, and a margin of under about 0.1 J/m² doesn't settle which would break first.", "notes_on_the_results": {"warnings": ["The first layer's atoms have moved sideways against one another by 1.1 Å in rms, so that layer has turned or rearranged under the rest of the film, and the results are for that structure. In PET-MAD this placing takes 2.89 J/m² to part, against a median of 2.89 for all 16.", "Relaxed from where they part, the two sides would give 3.35 J/m². The work to part is less, since a side lies lower when it's relaxed as it was first made."]}, "run_times": ["search of a film's placings with PET-MAD (91 atoms): 46 s on 16 vCPUs (AMD EPYC).", "r²SCAN+rVV10 relaxation of a slab, 5 runs (28 to 91 atoms): 28 to 128 s each on 16 vCPUs (AMD EPYC, Intel Xeon)."]}